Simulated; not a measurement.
{"formula": "CaMn3O(PO4)3", "space_group": "P2_1/m", "property": "band gap", "method": {"name": "HSE06, without phonons or spin–orbit coupling", "program": "dft", "known_error": "In our tests on 44 magnetic insulators of 3d metals, HSE06 missed the measured gap, mostly an edge of absorption, by 0.7 eV on average, and was usually too wide."}, "notes": ["The least direct gap is taken within one spin.", "Coordinates of k are in the reciprocal axes of the conventional cell.", "The remaining notes are on the crystal's structure and ground state.", "r²SCAN+U can choose the wrong magnetic order, or give one to a crystal that really has none."], "caution": "The crystal's structure or ground state is in some doubt; see the notes after the results.", "values": {"band_gap_eV": 2.26, "gap_type": "indirect", "valence_top_at": "zone-boundary point k = (0, 0, 0.5)", "conduction_bottom_at": "zone-boundary point k = (0.5, 0, 0)", "least_direct_gap_eV": 2.32, "least_direct_gap_at": "zone-boundary point k = (0, 0, 0.5)", "sizes_of_the_largest_moments_within_atomic_spheres_μB": {"Mn": 3.39}}, "structure": {"cell": {"a": 7.357, "b": 6.221, "c": 10.271, "beta": 98.58}, "sites": [["Ca", "2e", 0.3386, 0.25, 0.8063], ["Mn", "2a", 0, 0, 0], ["Mn", "2e", 0.3223, 0.25, 0.226], ["Mn", "2e", 0.7662, 0.25, 0.4222], ["P", "2e", 0.2253, 0.25, 0.4947], ["P", "2e", 0.6748, 0.25, 0.1024], ["P", "2e", 0.7645, 0.25, 0.7466], ["O", "2e", 0.0484, 0.25, 0.3988], ["O", "2e", 0.1145, 0.25, 0.0902], ["O", "2e", 0.39, 0.25, 0.4176], ["O", "2e", 0.4907, 0.25, 0.018], ["O", "2e", 0.6312, 0.25, 0.2463], ["O", "2e", 0.8133, 0.25, 0.6084], ["O", "2e", 0.9408, 0.25, 0.8465], ["O", "4f", 0.212, 0.5462, 0.9122], ["O", "4f", 0.2457, 0.0586, 0.594], ["O", "4f", 0.3571, 0.5566, 0.2264]], "relaxed_in": "r²SCAN+U (U = 1.7 eV on Mn)", "starting_structure": "a calculated one from the Materials Project"}, "ground_state": {"method": "r²SCAN+U", "program": "dft", "energy_above_hull_meV_per_atom": 3, "band_gap_eV": 0.78, "magnetic_order": "ferromagnetic", "kind_of_order_is_decided_in_this_method": false}, "notes_on_the_results": {"notes": ["Both edges belong to the majority spin.", "The remaining notes are on the crystal's structure and ground state.", "The magnetic order is undecided, since the lowest states are too close to rank with confidence.", "The gap depends on the order: in r²SCAN+U and on the same k-points, another state, with opposed spins and no net moment, has a gap that is 0.06 eV wider."]}, "run_times": {"this_property": ["HSE06 single point with band energies (40 atoms, 18 k-points, bands at 7 k-points, spin-polarised): 94 s on 16 vCPUs (AMD EPYC)."]}}